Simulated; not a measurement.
{"formula": "TlThSe2Cl", "space_group": "P2_1/m", "property": "effective masses", "method": {"name": "r²SCAN+rVV10 without spin–orbit coupling or phonons, as the bare bands' conductivity masses, averaged over each edge's carriers at 300 K", "program": "The DFT code and BoltzTraP2 26.3.1", "known_error": "We have no test on the bands of thorium, whose masses depend strongly on the functional."}, "notes": ["A carrier's mass is the harmonic mean over directions.", "The distance to the next band is the least at one k-point, among the states within 0.1 eV of the edge.", "Values are capped at 50 mₑ. A heavier mass is only rough, and the interpolation's noise can make it far too light.", "In reality an actinide's 5f bands are much changed by spin–orbit coupling and by correlation, which are left out, so the figures for any edge that is made of them are only a rough guide.", "Coordinates of k are in the reciprocal axes of the conventional cell.", "The remaining notes are on the crystal's structure and ground state.", "Without spin–orbit coupling, the gap in r²SCAN+rVV10 of a halide of Tl or Pb is typically about 10% too narrow."], "values": {"electron_mass_mₑ": 1.6, "electron_masses_by_direction_mₑ": {"along b": 0.86, "along a": 1.4, "normal to the ab plane": "over 50"}, "electron_density_of_states_mass_mₑ": 2.8, "effective_density_of_conduction_states_at_300_K_per_cm3": 1.2e+20, "conduction_bottom_at": "Γ", "distance_to_the_next_conduction_band_eV": 0.16, "hole_mass_mₑ": 0.77, "hole_masses_by_direction_mₑ": {"along a": 0.41, "along b": 0.69, "normal to the ab plane": "over 50"}, "hole_density_of_states_mass_mₑ": 1.5, "effective_density_of_valence_states_at_300_K_per_cm3": 4.4e+19, "valence_top_at": "zone-boundary point k = (0.5, 0, −0.5)", "distance_to_the_next_valence_band_eV": 0.1}, "structure": {"cell": {"a": 8.897, "b": 4.271, "c": 9.039, "beta": 105.77}, "sites": [["Tl", "2e", 0.1905, 0.25, 0.2411], ["Th", "2e", 0.6881, 0.25, 0.1711], ["Se", "2e", 0.1107, 0.25, 0.8663], ["Se", "2e", 0.5433, 0.25, 0.8333], ["Cl", "2e", 0.7776, 0.25, 0.4751]], "relaxed_in": "r²SCAN+rVV10", "starting_structure": "a calculated one from the Alexandria database"}, "ground_state": {"method": "r²SCAN+rVV10", "program": "dft", "energy_above_hull_meV_per_atom": 59, "magnetic_order": "none"}, "notes_on_the_results": {"notes": ["Electrons, whose edge lies at Γ: 0.86 mₑ along b, 1.39 along a and 450 normal to the ab plane, with a harmonic mean of 1.60. Their density-of-states mass, with all bands and valleys, is 2.77 mₑ. At the edge's own wavevector, the next band lies 0.29 eV higher. Among the states within 0.1 eV of the edge, that vertical distance falls to about 0.16 eV.", "Holes, whose edge lies at the zone-boundary point k = (0.5, 0, −0.5): 0.41 mₑ along a, 0.69 along b and 56 normal to the ab plane, with a harmonic mean of 0.77. Their density-of-states mass, with all bands and valleys, is 1.45 mₑ. At the edge's own wavevector, the next band lies 0.17 eV lower. Among the states within 0.1 eV of the edge, that vertical distance falls to about 0.10 eV."]}, "run_times": {"this_property": ["r²SCAN+rVV10 single point with band energies, 6 runs (10 atoms, 32 k-points): from 9 s (bands at 48 k-points) to 35 s (bands at 320 k-points) on 16 vCPUs, summing to 2.0 min.", "r²SCAN+rVV10 single point with band energies (10 atoms, 32 k-points, bands at 1 k-point): 12 s on 4 vCPUs (Intel Xeon).", "BoltzTraP2, band interpolation and Boltzmann transport (10 atoms, 6 bands, 788 irreducible k-points): 34 s on 4 vCPUs (AMD EPYC).", "Together these used 35 vCPU-minutes."]}}